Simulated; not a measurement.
{"compound": "Dy(C10H10F7O2)3(bipy)", "formula": "C40H38DyF21N2O6", "g_per_mol": 1204.2, "ligands_with_charges_guessed_from_their_bond_lengths": {"C10H10F7O2": "CC(C)(C)C(=O)C=C([O-])C(F)(F)C(F)(F)C(F)(F)F, bound by 2 O", "bipy": "c1ccnc(c1)-c1ccccn1, bound by 2 N"}, "crystal": "The start is a measured structure (at 180 K, Gao et al., 2016, doi:10.1039/C5CE02571K; COD 7224101). As it's used here, it's in P2_1/c and is made of molecules, with 4 C40H38DyF21N2O6 in a primitive cell.", "method": "Plane-wave PAW DFT in VASP 6.6.1, at 520 eV, without spin–orbit coupling. rev-vdW-DF2 relaxed the crystal, with its cell and in its starting symmetry unless a mode at Γ proved clearly unstable, and the free molecule. r²SCAN-D4, r²SCAN+rVV10 and, in all but the dearest crystals, PBE0-D4 are single points on those structures. The compound is taken to stay this crystal and to evaporate whole: melting, other crystal forms, the loss of a ligand and decomposition weren't calculated, so a value doesn't show that it can be sublimed. Each molecule is in a cube that keeps it over 9 Å from its images, with a dipole correction. The crystal's k-mesh is 2×1×1 for its energies, in a primitive cell of 13.6×17.6×20.4 Å, and repeats over at least 10.5 Å for its relaxation. PBE0's exact exchange is cut off at 7 Å in both phases. No larger or smaller molecule was tried in the vapour. Its vibrations weren't calculated, so it has no vapour pressure, and the crystal's stability is untested.", "known_errors": ["In a check against measurements, rev-vdW-DF2 met our marks for enthalpies and temperatures, but missed our mark for changes between like compounds. They're mostly halides, carbonyls, cyclopentadienyls and β-diketonates, with no amide or alkoxide. Some vibrations, single points and gases' shapes were redone after its first scores.", "On 69 measured crystals the enthalpy's mean error was 13% in rev-vdW-DF2, 13% in r²SCAN-D4, 19% in r²SCAN+rVV10 and 11% in PBE0-D4, with biases of +8%, +3%, +17% and +3%. Part of that is the measurements', as two of one compound differ by 13% on average, in the 39 that have several. In rev-vdW-DF2 the change between 92 like pairs was off by 14 kJ/mol (81% of its mean size), with the right sign in 40 of the 53 changes of 10 kJ/mol or more.", "On 29, the kelvins at which a measured pressure is reached were off by 8%, 12%, 8% and 12%, in that order of methods, and the pressures by a mean 1.0, 1.6, 1.0 and 1.7 powers of ten. For the 16 metal-organics, hypothetical packings included, log10 of the calculated pressure over the measured one averaged +1.2, +1.9, +0.1 and +2.4, and 9 M(acac)3's entropies of sublimation were 12 to 20% too high, which r²SCAN+rVV10's high enthalpies offset.", "Hypothetical packings were off by 24% in 25 enthalpies and 15% in 6 temperatures, in rev-vdW-DF2. The worst temperature, ZrBr4's, was off by -44%.", "A second DFT program, our DFT code, repeated 44 early crystals' static energies on the same structures. It differed by a mean 1.5% in r²SCAN+rVV10, but was always lower in rev-vdW-DF2: by 4 to 7% for compounds with carbon, and by up to 18% for halides.", "In small crystals, 680 eV (six tested) or finer grids (five) moved the static energies by 0.6% at most. Another 3 Å on the least vacuum and the mesh's least repeat (eleven) moved them by up to 0.3%, or 2% in SbI3. A larger cell for the vibrations moved six crystals' entropies by up to 1.6%, and their lowest optical modes by up to 7%, but in 39 whose first cell had forces of over 0.04 eV/Å it moved the entropy by up to 6%, and in 17 of those a low mode by 10 to 58%. ", "For a random 30 early molecules of over 35 atoms, a longer search of the gas's shapes, from another seed, gained at most 0.6 kJ/mol (0.3% of the static energy). "], "spin": {"net_unpaired_electrons": "0", "about": "No other spin of the crystal's own molecule was calculated. The 4f shell of Dy is held in the core, and isn't counted."}, "sublimation": [{"change": "Dy(C10H10F7O2)3(bipy), crystal → Dy(C10H10F7O2)3(bipy), gas", "static_energy_kJ_per_mol": {"rev-vdW-DF2": 192.9, "r²SCAN-D4": 177.2, "r²SCAN+rVV10": 218.9, "PBE0-D4": 159.9, "range": "59.0 kJ/mol, 32% of their mean size"}, "enthalpy_at_298_K_kJ_per_mol_guessed_as_2RT_less": {"rev-vdW-DF2": 188.0, "r²SCAN-D4": 172.2, "r²SCAN+rVV10": 213.9, "PBE0-D4": 155.0, "range": "58.9 kJ/mol, 32% of their mean size"}}], "parts_of_the_first_static_energy_kJ_per_mol": {"parting_the_rigid_molecules_in_rev-vdW-DF2": 214.8, "their_relaxing_in_the_gas_in_rev-vdW-DF2": -21.9, "the_D4_term_of_r²SCAN-D4": 118.2, "the_D4_term_of_PBE0-D4": 177.7}, "in_rev-vdW-DF2": {"mean_bonds_Å": {"measured": {"Dy–O": 2.318, "Dy–N": 2.544}, "relaxed_crystal": {"Dy–O": 2.32, "Dy–N": 2.528}, "gas": {"Dy–O": 2.314, "Dy–N": 2.537}}, "crystal": {"density_g_per_cm3": 1.738, "short_contacts_between_molecules_Å": {"F···C": 3.0, "H···H": 2.17, "F···H": 2.46}, "space_group": "P2_1/c", "hall_symbol": "-P 2ybc", "cell_Å_and_degrees": [13.593, 20.413, 17.636, 90.0, 109.911, 90.0], "fractional_sites": "Dy 0.2464 0.0108 0.7669; F 0.7472 0.1612 0.9473; F 0.6857 0.2105 0.8303; F 0.6462 0.2480 0.9329; F 0.7163 0.0266 0.7660; F 0.7240 0.1237 0.7140; F 0.6770 0.0380 0.6348; F 0.5789 0.1653 0.5417; F 0.4240 0.1709 0.4474; F 0.4899 0.0753 0.4969; F 0.6102 0.0669 0.9743; F 0.5523 0.1627 0.0008; F 0.9132 0.9540 0.8019; F 0.8121 0.9380 0.6749; F 0.3021 0.0661 0.5192; F 0.2549 0.1708 0.5057; F 0.5825 0.1001 0.8228; F 0.4815 0.1853 0.8260; F 0.8739 0.0770 0.6532; F 0.9153 0.0807 0.7866; F 0.4907 0.1099 0.6469; F 0.4392 0.2107 0.6043; O 0.4043 0.0526 0.8501; O 0.0689 0.0030 0.7463; O 0.2909 0.0609 0.6643; O 0.2305 0.0249 0.8923; O 0.1693 0.9464 0.6525; O 0.1979 0.1196 0.7623; N 0.2460 0.8966 0.8212; N 0.3868 0.9345 0.7537; C 0.2214 0.7672 0.8613; C 0.5291 0.8491 0.7235; C 0.1582 0.8164 0.8746; C 0.5276 0.9150 0.7031; C 0.2975 0.7837 0.8284; C 0.4592 0.8266 0.7597; C 0.3682 0.0949 0.9653; C 0.9946 0.9237 0.6416; C 0.2389 0.1736 0.6584; C 0.1735 0.8804 0.8539; C 0.4559 0.9560 0.7202; C 0.3083 0.8492 0.8087; C 0.3875 0.8704 0.7732; C 0.4267 0.0857 0.9152; C 0.9948 0.9669 0.7025; C 0.2793 0.1180 0.6340; C 0.2723 0.0611 0.9531; C 0.0841 0.9169 0.6173; C 0.1980 0.1714 0.7227; C 0.2897 0.0822 0.0996; C 0.1504 0.0068 0.0135; C 0.1387 0.1274 0.9842; C 0.1847 0.8704 0.5343; C 0.0396 0.8048 0.5555; C 0.9981 0.9068 0.4687; C 0.2262 0.2521 0.8320; C 0.0444 0.2139 0.7534; C 0.1385 0.2902 0.6896; C 0.6629 0.1928 0.8968; C 0.7410 0.0587 0.7078; C 0.4816 0.1387 0.5152; C 0.5374 0.1155 0.9418; C 0.8945 0.9750 0.7235; C 0.3147 0.1248 0.5595; C 0.5647 0.1474 0.8711; C 0.8582 0.0480 0.7184; C 0.4311 0.1459 0.5819; C 0.2145 0.0688 0.0137; C 0.0769 0.8742 0.5440; C 0.1513 0.2326 0.7477; H 0.2122 0.7162 0.8766; H 0.5843 0.8152 0.7117; H 0.0979 0.8058 0.9009; H 0.5811 0.9348 0.6747; H 0.3479 0.7458 0.8184; H 0.4606 0.7753 0.7767; H 0.4014 0.1253 0.0187; H 0.9227 0.8976 0.6091; H 0.2342 0.2186 0.6244; H 0.1269 0.9210 0.8639; H 0.4521 0.0082 0.7061; H 0.3283 0.1303 0.1047; H 0.3509 0.0443 0.1194; H 0.2456 0.0821 0.1417; H 0.2014 0.9635 0.0318; H 0.0929 0.9977 0.9533; H 0.1081 0.0129 0.0564; H 0.0918 0.1330 0.0240; H 0.0850 0.1189 0.9223; H 0.1814 0.1735 0.9855; H 0.2129 0.9192 0.5248; H 0.2433 0.8490 0.5882; H 0.1797 0.8393 0.4821; H 0.0929 0.7817 0.6108; H 0.0384 0.7738 0.5038; H 0.9601 0.8046 0.5586; H 0.0260 0.9555 0.4583; H 0.9205 0.9125 0.4746; H 0.9887 0.8765 0.4149; H 0.3048 0.2632 0.8306; H 0.2340 0.2121 0.8755; H 0.1965 0.2962 0.8533; H 0.0107 0.2562 0.7749; H 0.0525 0.1726 0.7951; H 0.9891 0.1990 0.6941; H 0.2142 0.3083 0.6882; H 0.1002 0.3312 0.7090; H 0.0898 0.2770 0.6275"}, "gas": {"Dy(C10H10F7O2)3(bipy)": {"search": "The learned potential OrbMol-v2 relaxed 104 shaken starts, with any groups turned, and no other isomer tried. DFT relaxed the shape that it has in the crystal's start, and the potential's lowest. The second ended lower, by 12.4 kJ/mol.", "ligand_atoms_at_bonding_distance": "Dy has 2 N and 6 O", "dipole_D": 9.08, "structure_Å": "Dy -0.693 -0.332 0.075; F -0.566 5.167 3.019; F -1.041 3.092 3.550; F -0.343 3.586 1.520; F 3.555 -0.221 -4.662; F 2.775 -0.516 -2.632; F 3.738 -2.185 -3.690; F 5.238 -1.520 1.521; F 5.216 0.485 0.620; F 3.523 -0.883 0.312; F -3.667 2.333 2.907; F -4.669 3.581 1.374; F -0.469 -2.683 -4.256; F 1.410 -3.825 -3.975; F 3.861 2.422 2.174; F 2.298 1.610 3.521; F -2.500 5.082 0.997; F -3.181 4.964 3.109; F 0.799 -0.390 -4.539; F 1.806 -1.959 -5.729; F 2.957 -0.905 2.975; F 4.759 0.301 3.419; O -1.988 1.313 1.104; O 0.023 -1.323 -1.885; O 0.987 0.517 1.384; O -2.399 0.168 -1.376; O 0.577 -2.214 0.674; O 0.179 1.477 -1.060; N -2.238 -2.351 0.084; N -1.451 -1.150 2.349; C -3.502 -4.828 0.011; C -2.149 -2.045 4.890; C -3.185 -4.164 -1.172; C -1.390 -0.888 4.733; C -3.186 -4.231 1.228; C -2.550 -2.749 3.758; C -3.452 2.137 -0.611; C 1.131 -3.374 -1.306; C 2.082 2.235 0.111; C -2.552 -2.926 -1.086; C -1.070 -0.475 3.441; C -2.552 -2.981 1.238; C -2.178 -2.280 2.491; C -2.902 2.082 0.668; C 0.637 -2.405 -2.168; C 1.916 1.369 1.183; C -3.156 1.164 -1.602; C 1.051 -3.243 0.111; C 1.139 2.302 -0.950; C -4.622 2.486 -3.243; C -4.648 -0.024 -3.189; C -2.608 1.199 -4.017; C 1.321 -4.059 2.475; C 0.755 -5.670 0.637; C 3.051 -4.626 0.743; C -0.115 4.188 -1.944; C 1.328 2.715 -3.391; C 2.386 4.368 -1.824; C -1.099 4.007 2.558; C 2.937 -1.103 -3.841; C 4.449 -0.464 1.206; C -3.456 3.041 1.746; C 0.790 -2.631 -3.683; C 2.951 1.402 2.322; C -2.565 4.270 2.102; C 1.566 -1.514 -4.454; C 3.770 0.082 2.497; C -3.774 1.232 -3.006; C 1.548 -4.396 0.996; C 1.212 3.404 -2.017; H -3.988 -5.805 -0.010; H -2.430 -2.398 5.883; H -3.413 -4.593 -2.148; H -1.051 -0.305 5.590; H -3.422 -4.743 2.160; H -3.153 -3.649 3.865; H -4.185 2.911 -0.819; H 1.602 -4.255 -1.736; H 2.923 2.922 0.133; H -2.278 -2.360 -1.979; H -0.478 0.425 3.264; H -5.500 2.523 -2.580; H -4.991 2.486 -4.281; H -4.035 3.407 -3.098; H -5.479 -0.040 -2.465; H -4.049 -0.936 -3.052; H -5.076 -0.036 -4.203; H -3.008 1.155 -5.042; H -1.965 0.324 -3.845; H -1.987 2.105 -3.930; H 1.846 -3.138 2.761; H 0.252 -3.914 2.691; H 1.692 -4.886 3.100; H -0.327 -5.513 0.777; H 1.069 -6.496 1.295; H 0.922 -5.983 -0.405; H 3.634 -3.726 0.990; H 3.258 -4.892 -0.304; H 3.409 -5.450 1.381; H -0.215 4.714 -0.981; H -0.974 3.511 -2.056; H -0.145 4.939 -2.750; H 1.289 3.473 -4.190; H 0.508 2.000 -3.536; H 2.282 2.172 -3.481; H 2.331 4.894 -0.859; H 2.367 5.129 -2.620; H 3.356 3.850 -1.887"}}}, "run_times": ["r²SCAN single point on a molecule, to choose its spin, in VASP (108 atoms): 251 s on 32 vCPUs (AMD EPYC).", "rev-vdW-DF2 relaxation of a crystal and its cell in VASP, 2 runs (432 atoms): 3,494 to 11,138 s each on 32 vCPUs (AMD EPYC).", "single points on a crystal, up to r²SCAN+rVV10, in VASP (432 atoms): 4,873 s on 32 vCPUs (AMD EPYC).", "single points on a crystal, up to PBE0, in VASP (432 atoms): 31,008 s on 32 vCPUs (AMD EPYC).", "rev-vdW-DF2 single point on a molecule in its crystal's shape, in VASP (108 atoms): 370 s on 32 vCPUs (AMD EPYC).", "a search of a molecule's shapes, with the learned potential OrbMol-v2 (108 atoms): 2,286 s on 8 vCPUs (AMD EPYC).", "rev-vdW-DF2 relaxation of a molecule in VASP, 2 runs (108 atoms): 3,546 to 8,428 s each on 32 vCPUs (AMD EPYC).", "single points on a molecule, up to r²SCAN+rVV10, in VASP (108 atoms): 1,419 s on 32 vCPUs (AMD EPYC).", "single points on a molecule, up to PBE0, in VASP (108 atoms): 8,295 s on 32 vCPUs (AMD EPYC)."]}